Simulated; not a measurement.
{"formula": "SrAuSn2", "space_group": "Cmcm", "property": "relaxed structure and formation energy", "method": {"name": "r²SCAN", "program": "dft", "known_error": "On alloys and other crystals with few anions or none in our tests, it missed measured formation enthalpies by 0.05 eV per atom and volumes by 1.5% on average."}, "notes": ["A learned potential took the relaxation's first steps, and DFT finished it. No distortion of lower symmetry was looked for, except any that an order of spins or orbitals brings, so the crystal may be unstable against one.", "The values with spin–orbit coupling rest on a further run, with no atom moved. All the others leave it out.", "The hull is built from a list of measured and predicted phases of these elements, in the same method. Most of those were relaxed by a learned potential and then loosely by DFT, which in a few left the potential's cell as it was.", "In our tests the cohesive energies of 22 transition metals missed by 0.4 eV per atom on average, and a compound carries its elements' errors in proportion.", "The states at the Fermi level are averaged over about 0.1 eV.", "A label such as Sn1 counts that element's sites, in the structure's order.", "r²SCAN puts grey tin, the reference for Sn, about 0.1 eV per atom too far below white tin, the metal (against the real difference in Mehl et al., arXiv:2010.07168). So a metal's formation energy can be about 0.1 eV too high for each Sn atom, as our fit to measured intermetallics also finds, with a wide scatter. That changes its energy above the hull only where elemental Sn is a competing phase."], "structure": {"cell": {"a": 4.701, "b": 20.276, "c": 4.641}, "sites": [["Sr", "4c", 0, 0.1071, 0.25], ["Au", "4c", 0, 0.3286, 0.25], ["Sn", "4c", 0, 0.4605, 0.25], ["Sn", "4c", 0, 0.7504, 0.25]], "relaxed_in": "r²SCAN", "before_relaxation": {"source": "a calculated one from the Materials Cloud three-dimensional crystals database, as copied in the data set Massive Atomic Diversity", "space_group": "Cmcm", "cell": {"a": 4.59, "b": 20.103, "c": 4.653}, "sites": [["Sr", "4c", 0, 0.1073, 0.25], ["Au", "4c", 0, 0.3293, 0.25], ["Sn", "4c", 0, 0.4611, 0.25], ["Sn", "4c", 0, 0.7489, 0.25]]}}, "values": {"formation_energy_eV_per_atom": -0.601, "energy_above_hull_meV_per_atom": 10, "cohesive_energy_eV_per_atom": 3.54, "band_gap_eV": 0.0, "states_at_fermi_level_per_eV_per_atom": 0.32, "unenhanced_sommerfeld_coefficient_mJ_per_K2_per_mol_of_atoms": 0.75, "density_g_per_cm3": 7.84, "volume_Å3_per_atom": 27.65, "magnetic_order": "none", "formation_energy_with_spin_orbit_eV_per_atom": -0.611, "band_gap_with_spin_orbit_eV": 0.0, "states_at_fermi_level_with_spin_orbit_per_eV_per_atom": 0.32, "dimensions_of_bonding": 3, "is_polar": false, "nearest_neighbours_Å": {"Au–Sn": 2.67, "Sr–Au": 3.55}, "neighbours": {"Sr": "4 Au at 3.55 Å and 10 Sn at 3.58 to 3.79 Å", "Au": "5 Sn (1 at 2.67, 2 at 2.82 and 2 at 2.84 Å) and 4 Sr at 3.55 Å", "Sn1": "1 Au at 2.67 Å, 2 Sn at 2.82 Å and 6 Sr (4 at 3.58 and 2 at 3.79 Å)", "Sn2": "4 Au (2 at 2.82 and 2 at 2.84 Å), 4 Sn at 3.30 Å and 4 Sr (2 at 3.71 and 2 at 3.74 Å) [distorted cuboctahedron]"}, "lowest_mixture_of_other_formulas": [{"formula": "SrAuSn", "space_group": "Pnma", "share_of_atoms": 0.75, "formation_energy_eV_per_atom": -0.815, "structure_is_from": "the Materials Project"}, {"formula": "Sn", "share_of_atoms": 0.25}], "energy_above_that_mixture_meV_per_atom": 10}, "notes_on_the_results": {"notes": ["The formation energy is relative to fcc Sr (ferromagnetic in r²SCAN, unlike the real metal; the moments lower it by about 8 meV per atom), fcc Au and grey Sn.", "Another structure of this formula, one from Alexandria in space group P2_1/m, lies 4 meV per atom below the crystal, which counts as a tie, and has nearly the same volume.", "The relaxed crystal is itself among the listed phases, one built by analogy with a form of SrCuSn₂.", "No moments survive from a start with parallel spins."]}, "run_times": {"relaxation_and_ground_state": ["r²SCAN single point, 4 runs (8 atoms): from 4 s (144 k-points, light settings) to 36 s (48 k-points, spin-polarised) on 4 vCPUs (AMD EPYC), summing to 71 s.", "r²SCAN relaxation (8 atoms, 160 k-points, 5 steps): 16 s on 16 vCPUs (AMD EPYC).", "r²SCAN single point with band energies (8 atoms, 196 k-points, bands at 187 k-points): 12 s on 16 vCPUs (AMD EPYC).", "r²SCAN single point with density of states (8 atoms, 100 k-points, 800-point k-mesh for the density of states): 17 s on 16 vCPUs (Intel Xeon).", "r²SCAN+SOC single point with density of states (8 atoms, 100 k-points, 800-point k-mesh for the density of states): 3.4 min on 16 vCPUs (Intel Xeon).", "Together these used 72 vCPU-minutes."]}}